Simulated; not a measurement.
{"step": "iPr-amd* → CH3CH(CH3)NCCH3* + CH3CH(CH3)N*", "abbreviations": {"iPr-amd": "N,N'-diisopropylacetamidinate, C8H17N2"}, "face": "CoSi₂(111)", "about": "Part of a network of reactions for the thermal atomic layer deposition of CoSi2 on itself. The slab was cut from the crystal at rev-vdW-DF2's lattice (a = 5.349 Å), and is 10.7 Å thick, with its lowest 50% of atoms held and Si outermost. In rev-vdW-DF2 it had the lowest surface energy of 18 endings of 9 low-index faces that aren't polar, each in its smallest cell, at chemical potentials midway between those of the film's equilibria with its two neighbouring solids. In rev-vdW-DF2's tests of this slab with Cl, CO and an adatom, a finer k-mesh than the energies' moved an energy of adsorption by up to 0.02 eV (1.6%), a wider cell (where the site was the same) by 0.01 eV (1.2%), and more held layers by 0.09 eV (7.5%), where the percentages are of those energies' mean size.", "method": "Plane-wave PAW DFT in our DFT code. rev-vdW-DF2 made the structures and vibrations, from starts that learned potentials proposed, and r²SCAN+rVV10, optB88-vdW and RPBE are single points on those structures. optB88-vdW is close kin to rev-vdW-DF2, so their agreement shows little, and RPBE has no dispersion, so it binds large fragments too weakly. A star marks what is adsorbed. Each fragment is alone in its cell on a clean face, where a film that grows is crowded and rough. Energies are electronic, with no zero-point energy unless they say so. The slab is Co48Si96, with its lowest 72 atoms held, in a cell of 1.49 nm² by 27.5 Å, with a dipole correction. Its k-mesh is 2×2 shifted for structures and 3×3 shifted for energies, which are extrapolated from a Gaussian smearing of 0.2 eV. Each energy had a search for lower electronic states. rev-vdW-DF2's also tested for a magnet, and the other methods have spin only where it found one. Wavenumbers are with the slab held still, so by the reduced mass the stretch of a bond to one of its atoms is too low, by up to about half where that atom is much the lighter. Reactants and products are each at their lowest found, and apart, from runs that aren't among those timed here. Atoms count as bonded within 1.22 times the sum of their covalent radii plus 0.1 Å, and hollows of different stacking aren't told apart.", "search": "The learned potential PET-MAD began 18 scans and 40 guesses with the bonds half made, and refined the lowest, which it also tried at 24 other places. Another learned potential climbed from 32 copies of the lowest tops. DFT tried 3 of the lowest paths, and a lower one may exist. Moves between sites and conformers are taken to be faster than the step. One calculator jumped between all these structures, which is the likely cause of any warning on its trajectory's energy.", "known_errors": ["Against 15 barriers of small molecules on Ru, Rh, Ir and NiAl, derived from measurements (three are those of functionals that match molecular beams, one of them RPBE), the mean absolute error was 0.41 eV (46% of the mean size) in rev-vdW-DF2, 0.50 (55%) in r²SCAN+rVV10, 0.35 (39%) in optB88-vdW and 0.16 (18%) in RPBE. On average rev-vdW-DF2 put the 7 from the gas 0.56 eV (77%) too low, the 5 splittings on the surface 0.29 eV (31%) too low and the 3 recombinations 0.28 eV (22%) too high. In rev-vdW-DF2, 29 differences between them of over 0.2 eV (0.87 on average) were 58% off, and 86% had the right sign. So rev-vdW-DF2 missed our pass mark (0.2 eV and 25%, with differences under 50% off and 85% right in sign). RPBE met it. Trends between faces are barely tested. No measured case had a halogen, a precursor or a large ligand, or was on Mo or a silicide.", "A random 162 steps were searched again on PET-MAD alone, about three times as hard and from another seed. In rev-vdW-DF2 its top was over 0.1 eV lower (about 14% of a typical barrier) in 24, and that much higher in 11. Only 10 of the lower ones were converged saddles that lead to the products, and those were at most 0.5 eV lower.", "As a test of the program alone, VASP made r²SCAN+rVV10 single points on the same structures for 1099 steps of smaller fragments without spin. Its barriers differed from our DFT code's by a mean 0.004 eV (0.6% of their mean size), and by at most 0.03."], "outcome": "The top is a saddle that was converged on DFT's forces, with a negative curvature along its mode. DFT relaxations from its two sides gave the structures before and after it. Those could stop at 0.05 eV/Å, so either may be a shelf and no true minimum.", "top_above_the_reactants_eV": {"rev-vdW-DF2": 0.92, "r²SCAN+rVV10": 0.95, "optB88-vdW": 0.92, "RPBE": 0.96, "range": "0.04 eV, 4% of their mean size (0.03 eV without RPBE)"}, "reaction_energy_eV": {"rev-vdW-DF2": -0.03, "r²SCAN+rVV10": -0.04, "optB88-vdW": -0.04, "RPBE": -0.36, "range": "0.33 eV, 281% of their mean size (0.01 eV without RPBE)", "signs": "too near zero to tell"}, "rates": {"about": "By transition-state theory, at kT/h over the highest in free energy of the top and the two sides, with no tunnelling, diffusion or count of equivalent paths. Where two fragments meet, a constant is per site, and is to be multiplied by both coverages. The adsorbate's atoms vibrate harmonically on a rigid slab, with imaginary modes and those under 50 cm⁻¹ raised to that, which understates the entropy of what is loosely bound.", "°C": [200, 300, 400], "forward": {"rev-vdW-DF2_zero_point_change_to_the_top_eV": -0.1, "rev-vdW-DF2_prefactor_over_the_top_at_300_°C_per_s": "1.1e+13", "log10_rate_constant_per_s": {"rev-vdW-DF2": [4.2, 5.8, 6.9], "r²SCAN+rVV10": [3.9, 5.6, 6.7], "optB88-vdW": [4.2, 5.8, 7.0], "RPBE": [3.8, 5.5, 6.7], "range": [0.4, 0.3, 0.3], "range_without_RPBE": [0.3, 0.2, 0.3]}}, "backward": {"rev-vdW-DF2_zero_point_change_to_the_top_eV": 0.0, "rev-vdW-DF2_prefactor_over_the_top_at_300_°C_per_s": "6.0e+11", "log10_rate_constant_per_s": {"rev-vdW-DF2": [1.7, 3.4, 4.7], "r²SCAN+rVV10": [1.2, 3.1, 4.4], "optB88-vdW": [1.6, 3.4, 4.6], "RPBE": [-2.2, 0.2, 1.9], "range": [3.9, 3.2, 2.8], "range_without_RPBE": [0.5, 0.3, 0.3]}}}, "in_rev-vdW-DF2": {"apart": {"iPr-amd*": "N to 1 Si; N to 1 Co and 1 Si", "CH3CH(CH3)N*": "N to 1 Co and 1 Si", "CH3CH(CH3)NCCH3*": "C to 1 Co; N to 1 Si"}, "along_the_path": {"before": {"eV_against_the_top_on_the_structures_mesh": -0.32, "parting_C5–N6_Å": 1.48, "bonded": "C to 1 Co; N to 1 Si (×2)"}, "top": {"eV_against_the_top_on_the_structures_mesh": 0.0, "parting_C5–N6_Å": 1.86, "bonded": "C to 1 Co and 1 Si; N to 1 Co and 1 Si; N to 1 Si"}, "after": {"eV_against_the_top_on_the_structures_mesh": -0.87, "parting_C5–N6_Å": 3.17, "bonded": "C to 1 Co; N to 1 Co and 1 Si; N to 1 Si"}}, "at_the_top": {"bonds_to_the_slab_Å": {"C5–Co(s)": [2.06], "C5–Si(s)": [2.39], "N6–Si(s)": [1.74], "N6–Co(s)": [2.28], "N17–Si(s)": [1.77]}, "own_bonds_Å": {"C1–C5": 1.52, "C5–N6": 1.86, "N6–C7": 1.47, "C7–C9": 1.53, "C7–C13": 1.53, "C5–N17": 1.39, "N17–C18": 1.48, "C18–C20": 1.53, "C18–C24": 1.53}, "bader_charge_e": -1.64, "bader_charges_e": {"C1": 0.02, "C5": 0.31, "N6": -1.32, "C7": 0.36, "C9": 0.01, "C13": 0.02, "N17": -1.4, "C18": 0.35, "C20": 0.02, "C24": 0.02}, "work_function_eV": {"clean": 5.15, "with_it": 4.26}, "d_band_centre_of_the_bonded_atoms_when_clean_eV": -1.25, "largest_move_of_a_slab_atom_Å": 0.24, "wavenumbers_cm-1": "290i 56 71 82 88 110 116 163 167 202 222 227 236 262 270 275 292 331 344 386 416 438 462 494 534 578 648 842 851 881 890 901 918 923 972 983 998 1047 1095 1105 1114 1133 1151 1158 1201 1280 1287 1304 1317 1340 1347 1355 1360 1367 1409 1418 1422 1424 1430 1435 1437 1440 1445 1450 2914 2919 2923 2927 2929 2934 2939 2974 2989 2995 2995 2996 3002 3006 3008 3017 3024", "structure_Å": "C1 0.00 0.00 2.42; H2 0.40 -0.01 3.44; H3 -0.34 -1.02 2.17; H4 -0.89 0.65 2.43; C5 0.97 0.54 1.38; N6 2.27 -0.80 1.35; C7 2.72 -1.30 2.66; H8 2.09 -0.79 3.41; C9 2.51 -2.80 2.85; H10 1.46 -3.07 2.69; H11 2.80 -3.09 3.87; H12 3.13 -3.38 2.15; C13 4.16 -0.88 2.97; H14 4.88 -1.40 2.32; H15 4.41 -1.13 4.02; H16 4.30 0.20 2.84; N17 1.48 1.81 1.63; C18 1.71 2.38 2.98; H19 1.86 1.53 3.66; C20 2.99 3.22 2.99; H21 3.86 2.63 2.66; H22 2.89 4.09 2.31; H23 3.18 3.60 4.00; C24 0.51 3.21 3.44; H25 -0.41 2.62 3.46; H26 0.36 4.06 2.76; H27 0.69 3.61 4.45; Co(s) 0.37 0.56 -0.59; Si(s) 1.34 -1.38 0.01; Co(s) 3.59 -1.15 -0.47; Si(s) 1.48 2.56 0.02"}}, "notes": ["Whatever has over nine atoms other than H is in a wider cell than the rest. Each energy is taken against its own cell's clean slab."], "run_times": ["a search for a fragment's poses with the learned potential PET-MAD (171 atoms): 1,967 s on 16 vCPUs (AMD EPYC).", "a search for a step's saddles with the learned potential PET-MAD (171 atoms): 1,453 s on 16 vCPUs (Intel Xeon).", "rev-vdW-DF2 search for a saddle and its ends in our DFT code, with the learned potential PET-MAD choosing the steps (171 atoms): 1,983 s on 16 vCPUs (Intel Xeon).", "rev-vdW-DF2 relaxation of a slab in our DFT code (144 atoms): 66 s on 16 vCPUs (AMD EPYC).", "rev-vdW-DF2 single point on a slab in our DFT code, with a search for lower electronic states, 3 runs (144 to 171 atoms): 46 to 821 s each on 16 vCPUs (AMD EPYC, Intel Xeon).", "r²SCAN+rVV10 single point on a slab in our DFT code, with a search for lower electronic states, 2 runs (144 to 171 atoms): 287 to 345 s each on 16 vCPUs (AMD EPYC).", "optB88-vdW single point on a slab in our DFT code, with a search for lower electronic states, 2 runs (144 to 171 atoms): 118 to 221 s each on 16 vCPUs (AMD EPYC, Intel Xeon).", "RPBE single point on a slab in our DFT code, with a search for lower electronic states, 2 runs (144 to 171 atoms): 67 to 107 s each on 16 vCPUs (AMD EPYC).", "searches for saddles and their ends with a learned potential, and not DFT (171 atoms): 9 s on one shared H100.", "rev-vdW-DF2 force constants of an adsorbate by finite differences in our DFT code, 5 runs (171 atoms): 753 to 1,384 s each on 16 vCPUs (AMD EPYC, Intel Xeon)."]}